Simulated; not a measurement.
{"formula": "CsCdAuS2", "space_group": "Cmme", "property": "Seebeck coefficient against doping and temperature", "of": {"carriers": "electrons"}, "method": {"name": "Boltzmann equation at a constant relaxation time, on HSE06's bands with spin–orbit coupling, as our own script fitted them to its levels and r²SCAN's", "program": "The DFT code and BoltzTraP2 26.3.1", "known_error": "In our only tests with gaps over 1 eV in r²SCAN, on three oxides and TiCoSb, whose gaps reach 2.2 eV, it fell short of all 14 measured coefficients, typically by a third."}, "notes": ["BoltzTraP2 interpolated the bands from 222 k-points that symmetry leaves distinct, and misses further points near the edges by about 2 meV.", "Each mass is that of one parabolic band with as many electrons and the same conductivity or Seebeck coefficient.", "The values without an axis are for grains of all orientations side by side.", "While one sign of carrier conducts, the coefficient depends on how the relaxation time changes with energy, and not on its length. The second set of values has scattering in proportion to the density of states, which in doped crystals missed measurements by more, nearly always falling short, and sometimes had the wrong sign.", "The highest power factor is sought among the dopings of 10¹⁷ to 10²¹ per cm³ that give the coefficient the carriers' own sign, and leave the Fermi level within 0.5 eV of the gap.", "Doping only moves the Fermi level in the static crystal's bands, which is crude at 10²¹ per cm³. Phonon drag and polarons are left out, and whether the crystal can be so doped or so heated isn't calculated.", "The remaining notes are on the crystal's structure and ground state.", "The gap in r²SCAN+rVV10 is typically 20 to 30% too narrow, by our tests.", "With spin–orbit coupling a gap in r²SCAN+rVV10 is usually too narrow, so it needn't be nearer the real one than the gap without."], "structure": {"cell": {"a": 6.532, "b": 13.949, "c": 6.056}, "sites": [["Cs", "4g", 0, 0.25, 0.2713], ["Cd", "4a", 0.25, 0, 0], ["Au", "4d", 0, 0, 0.5], ["S", "8m", 0, 0.1103, 0.7869]], "relaxed_in": "r²SCAN+rVV10", "starting_structure": "a measured one from the Crystallography Open Database"}, "values": {"net_doping_per_cm3": [1e+18, 1e+19, 1e+20, 1e+21], "seebeck_coefficient_microvolt_per_K": {"300 K": [-451, -261, -101, -27], "600 K": [-553, -356, -174, -51], "900 K": [-611, -414, -224, -73]}, "seebeck_coefficient_with_scattering_by_density_of_states_microvolt_per_K": {"300 K": [-355, -180, -63, -9], "600 K": [-477, -284, -118, -19], "900 K": [-540, -344, -161, -30]}, "seebeck_coefficient_by_axis_microvolt_per_K": {"a": {"300 K": [-448, -259, -103, -32], "600 K": [-553, -357, -176, -59], "900 K": [-614, -417, -228, -82]}, "b": {"300 K": [-462, -271, -107, -23], "600 K": [-561, -365, -180, -43], "900 K": [-615, -418, -226, -62]}, "c": {"300 K": [-442, -252, -91, -26], "600 K": [-541, -345, -164, -53], "900 K": [-601, -404, -216, -78]}}, "conductivity_over_relaxation_time_1e18_per_ohm_m_s": {"300 K": [0.071, 0.71, 6.7, 51], "600 K": [0.066, 0.66, 6.3, 49], "900 K": [0.061, 0.61, 5.9, 47]}, "conductivity_over_relaxation_time_by_axis_1e18_per_ohm_m_s": {"a": {"300 K": [0.067, 0.66, 6.2, 50], "600 K": [0.061, 0.61, 5.9, 49], "900 K": [0.058, 0.57, 5.6, 47]}, "b": {"300 K": [0.078, 0.79, 8.0, 66], "600 K": [0.078, 0.78, 7.8, 62], "900 K": [0.075, 0.75, 7.4, 57]}, "c": {"300 K": [0.069, 0.67, 5.8, 38], "600 K": [0.059, 0.58, 5.3, 37], "900 K": [0.052, 0.51, 4.8, 36]}}, "fermi_level_above_the_conduction_band_bottom_eV": {"300 K": [-0.06, 0.01, 0.11, 0.39], "600 K": [-0.19, -0.07, 0.08, 0.38], "900 K": [-0.34, -0.16, 0.04, 0.37]}, "conductivity_mass_in_electron_masses": {"300 K": [0.4, 0.4, 0.42, 0.55], "600 K": [0.43, 0.43, 0.45, 0.57], "900 K": [0.46, 0.46, 0.48, 0.61]}, "seebeck_mass_in_electron_masses": {"300 K": [0.72, 0.74, 0.78, 0.89], "600 K": [0.79, 0.8, 0.83, 0.85], "900 K": [0.83, 0.83, 0.85, 0.84]}, "highest_power_factor_over_relaxation_time_1e10_W_per_m_K2_s": {"300 K": 7.1, "600 K": 20, "900 K": 35}, "doping_at_that_power_factor_per_cm3": {"300 K": 6e+19, "600 K": 2e+20, "900 K": 3e+20}, "seebeck_coefficient_at_that_power_factor_microvolt_per_K": {"300 K": -133, "600 K": -123, "900 K": -144}, "gap_of_these_bands_eV": 2.94}, "ground_state": {"method": "r²SCAN+rVV10", "program": "dft", "energy_above_hull_meV_per_atom": 0, "magnetic_order": "none"}, "notes_on_the_results": {"notes": ["The bands are r²SCAN's, corrected by a fit to HSE06's own levels at 38 k-points. Near the edges the fit misses a point that is left out of it by about 4 meV, on average.", "The bands have a gap of 2.94 eV, against a gap of 2.44 eV in r²SCAN with spin–orbit coupling.", "Within 0.3 eV of their bottom, the conduction bands have minima at the zone-boundary point k = (0, 1, 0) (one valley), at a point near k = (0, 0, 0.12) (2 valleys, 0.03 eV higher) and at Γ (one valley, 0.18 eV higher). Here k is in the reciprocal axes of the conventional cell. Valleys with a barrier of under 15 meV between them count as one."]}, "run_times": {"this_property": ["r²SCAN single point, 2 runs (10 atoms): 12 s (36 k-points) and 30 s (144 k-points) on 4 vCPUs (Intel Xeon).", "r²SCAN single point with band energies, 3 runs (10 atoms, 36 k-points): from 14 s (bands at 20 k-points) to 35 s (bands at 64 k-points) on 4 vCPUs (Intel Xeon), summing to 66 s.", "r²SCAN+SOC single point with band energies, 7 runs (10 atoms, 36 k-points): from 8 s (bands at 12 k-points) to 33 s (bands at 99 k-points) on 16 vCPUs (AMD EPYC), summing to 2.0 min.", "r²SCAN+SOC single point with band energies (10 atoms, 36 k-points, bands at 4 k-points): 16 s on 4 vCPUs (AMD EPYC).", "Gaussian-process model of a hybrid's correction to the bands, 3 runs: 1 to 2 s each on 4 vCPUs (AMD EPYC), summing to 4 s.", "HSE06+SOC single point with band energies, 3 runs (10 atoms, 3×3×3 k-mesh, light settings): from 76 s (bands at 9 k-points) to 2.1 min (bands at 12 k-points) on 16 vCPUs (AMD EPYC), summing to 4.9 min.", "BoltzTraP2, band interpolation and Boltzmann transport (10 atoms, 9 bands, 222 irreducible k-points): 5 s on 4 vCPUs (AMD EPYC).", "BoltzTraP2, band interpolation and search for valleys (10 atoms, 9 bands, 222 irreducible k-points): 3 s on 4 vCPUs (AMD EPYC).", "Together these used 2.0 vCPU-hours."]}}